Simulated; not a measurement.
{"material": "amorphous Ti₇₈Hf₂₂ oxide", "nominal_atomic_percent": {"Hf": 7.33, "O": 66.67, "Ti": 26.0}, "how_its_cells_were_made": "The learned potential PET-MAD-S 1.6 cooled 6 melts of about 100 atoms (starting temperature 2900 to 3300 K) at 65 to 72 K/ps, with its pressure corrected to DFT's, to 45% of their starting temperature, and then to 300 K in a few ps. VASP, in r²SCAN+rVV10 without spin, then relaxed each glass's atoms and volume at 0 K. Springs kept the hot anions from pairing. So fast a quench leaves more disorder than a real glass has, and the composition may really crystallise or unmix.", "cell": "Number 4 of 6. One cell's values scatter about the glass's.", "atoms_in_the_cell": {"Hf": 7, "O": 66, "Ti": 26}, "structure": {"method": "A learned potential's quench, last relaxed in r²SCAN+rVV10 by our DFT code.", "cubic_cell_side_angstrom": 10.327, "positions_angstrom": {"Hf": [[1.7, 9.52, 4.23], [1.65, 5.36, 9.33], [6.33, 1.76, 6.54], [9.34, 3.22, 8.43], [6.55, 9.53, 4.27], [8.51, 3.97, 5.39], [9.14, 9.44, 6.21]], "O": [[4.63, 3.01, 6.34], [6.08, 4.9, 6.3], [3.36, 6.44, 2.73], [4.34, 7.98, 7.64], [0.59, 3.57, 0.13], [0.15, 1.54, 8.45], [0.75, 4.11, 7.92], [9.74, 0.85, 0.77], [5.32, 8.38, 5.43], [2.0, 2.02, 6.64], [1.9, 7.14, 8.38], [1.19, 6.78, 0.73], [8.4, 9.48, 8.24], [8.3, 3.67, 10.05], [8.34, 5.71, 4.49], [0.89, 9.27, 2.3], [3.39, 8.73, 0.16], [5.41, 3.84, 0.39], [8.74, 7.67, 2.19], [3.42, 5.85, 10.2], [0.2, 8.32, 5.04], [2.94, 4.01, 1.6], [1.48, 5.88, 6.1], [0.69, 2.53, 2.41], [5.48, 4.86, 3.01], [2.48, 9.66, 6.25], [2.8, 2.11, 9.7], [4.4, 2.72, 3.66], [3.13, 4.5, 7.92], [7.19, 7.34, 7.15], [7.95, 6.9, 10.11], [10.0, 8.65, 0.07], [4.96, 0.52, 5.32], [2.82, 4.22, 4.79], [8.28, 2.51, 6.84], [3.63, 9.36, 3.42], [1.51, 10.19, 9.78], [5.88, 8.52, 9.77], [2.56, 7.68, 4.83], [9.95, 5.84, 9.36], [5.33, 5.93, 8.39], [10.33, 0.5, 5.01], [2.22, 1.17, 4.05], [4.49, 6.13, 5.04], [5.51, 0.97, 10.2], [7.99, 1.27, 9.35], [6.15, 2.87, 8.36], [8.11, 8.34, 4.81], [5.94, 0.07, 7.64], [8.35, 0.15, 3.13], [8.61, 4.92, 7.31], [0.25, 3.56, 5.41], [0.56, 6.19, 3.53], [7.62, 9.55, 0.72], [7.59, 0.37, 5.6], [9.31, 5.05, 1.74], [5.93, 0.68, 2.97], [7.56, 2.54, 1.65], [6.74, 2.95, 4.73], [6.0, 8.09, 2.83], [0.45, 9.62, 7.54], [3.23, 1.1, 1.61], [3.58, 0.2, 8.25], [9.79, 7.42, 7.14], [9.04, 2.73, 3.73], [5.44, 6.61, 0.78]], "Ti": [[9.28, 7.09, 3.94], [2.0, 3.83, 6.53], [0.56, 2.1, 4.31], [8.56, 6.55, 8.13], [2.06, 2.63, 1.06], [4.52, 5.09, 1.49], [4.93, 4.24, 4.7], [1.79, 0.59, 7.77], [6.85, 10.1, 9.25], [4.99, 4.18, 7.79], [7.42, 1.83, 3.26], [1.54, 8.66, 0.6], [1.35, 7.58, 6.71], [9.25, 9.75, 1.72], [3.66, 0.56, 10.16], [6.83, 7.82, 0.98], [9.64, 6.61, 0.7], [9.46, 3.34, 1.41], [4.05, 1.07, 3.4], [5.58, 6.79, 6.64], [2.16, 5.92, 4.26], [9.77, 0.04, 9.29], [6.64, 2.64, 10.24], [4.34, 9.64, 6.73], [4.34, 7.62, 3.71], [4.38, 7.29, 9.55]]}}, "density": {"method": "The volume that VASP's r²SCAN+rVV10 gave after the learned potential's quench.", "known_error": "It was 4% from the measured density (root mean square) in 45 oxide glasses and dense films.", "g_per_cm3": 5.35}, "thermal_conductivity": {"method": "Calculated by the harmonic theory of Allen and Feldman, in r²SCAN+rVV10 without spin, by our plane-wave PAW DFT code. That relaxed the cell's atoms again at its volume, to 0.003 eV/Å, and found its force constants by perturbation theory, at 500 eV and Γ. They were interpolated to 4×4×4 wavevectors, with the long-ranged forces of the Born charges. A mode's diffusivity sums its couplings to the others by the heat flux, and we gave that sum's delta function a Gaussian's standard deviation of 1.2 meV, which is four spacings of the lower half of the modes. The modes have Bose–Einstein statistics, and the structure is frozen at every temperature. Anharmonicity, the long free paths of sound waves, any electrons' heat and a film's interfaces are left out.", "known_error": "It usually reads low, and it failed its check on films. For about 55 bulk oxide glasses at room temperature, it gave a median 0.8 of the measured value, and 0.65 to 1.1 for eight in ten. About a quarter of those were measured as diffusivities, which we multiplied by our own heat capacities. For 19 oxide and nitride films the median was 0.8 too, but that range was 0.5 to 1.6, and it predicted the changes between one laboratory's films no better than assuming none. In–Zn and In–Ga–Zn oxides read 0.45 to 0.75, and no oxide of Hf or Zr could be checked. Other temperatures are nearly unchecked, and the cold values can be much lower still, as Si₃N₄'s was at 100 K.", "cautions": ["Some of these results are doubtful; see the notes after them."], "at_300_k_w_per_m_k": 1.11, "along_x_y_and_z_at_300_k_w_per_m_k": [1.26, 1.05, 1.03], "by_temperature_w_per_m_k": {"100 K": 0.474, "150 K": 0.71, "200 K": 0.889, "250 K": 1.02, "300 K": 1.11, "400 K": 1.23, "500 K": 1.29, "600 K": 1.33}, "notes_on_the_results": {"cautions": ["In this cell, some interpolated modes away from Γ are imaginary, and are left out."]}}, "dielectric_response": {"method": "Perturbation theory in r²SCAN+rVV10 by our DFT code, on a shifted 2×2×2 mesh, with the ions' part from the harmonic modes at Γ. One soft mode can dominate that part in a cell.", "known_error": "These weren't themselves checked against measurements. In 356 oxide cells both constants were a median 2% above those of a method in VASP, whose static constant erred by about 25% against measured oxides. That one was 1.6 to 1.8 times too high for five of nine films with much La or Zr, and only 0.4 to 0.6 of the four highest measured constants, those of Nb₂O₅, SrTa₂O₆, LaLuO₃ and a bismuth borate.", "electronic_dielectric_constant": 5.56, "static_dielectric_constant": 31.8, "mean_born_charges_e": {"Hf": 5.44, "O": -2.66, "Ti": 5.29}}, "run_times": ["r²SCAN+rVV10 relaxation, perturbation theory with a field and Allen–Feldman sums in our DFT code (99 atoms): 551 s on 16 vCPUs (AMD EPYC)."]}